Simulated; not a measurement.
{"formula": "Ca2InAlO5", "space_group": "Cmc2_1", "property": "relaxed structure and formation energy", "method": {"name": "r²SCAN", "program": "dft", "known_error": "On oxides and halides in our tests, it missed measured formation enthalpies by 0.07 eV per atom and volumes by 1% on average. Its competing phases and elements may have used any of our builds. Put on one zero, their energies agreed within 0.13 meV per atom in nine of ten, but about one magnetic run in fifty ended in another state."}, "notes": ["A learned potential took the relaxation's first steps, and DFT finished it. No distortion of lower symmetry was looked for, except any that an order of spins or orbitals brings, so the crystal may be unstable against one.", "The hull is built from a list of measured and predicted phases of these elements, in the same method. Most of those were relaxed by a learned potential and then loosely by DFT, which in a few left the potential's cell as it was.", "A label such as Ca1 counts that element's sites, in the structure's order.", "Our list of phases has no other structure of this formula, so none was compared.", "The gap in r²SCAN is typically 20 to 30% too narrow, by our tests."], "values": {"formation_energy_eV_per_atom": -2.836, "energy_above_hull_meV_per_atom": 56, "cohesive_energy_eV_per_atom": 5.54, "band_gap_eV": 3.74, "gap_is_direct": false, "least_direct_gap_eV": 3.88, "density_g_per_cm3": 4.61, "volume_Å3_per_atom": 12.08, "magnetic_order": "none", "dimensions_of_bonding": 3, "is_polar": true, "nearest_neighbours_Å": {"Al–O": 1.77, "In–O": 2.15, "Ca–O": 2.34}, "neighbours": {"Ca1": "8 O (6 at 2.34 to 2.51 and 2 at 2.96 Å)", "Ca2": "7 O at 2.40 to 2.58 Å [1 more O at 3.24 Å]", "In": "6 O at 2.15 to 2.21 Å [InO₆ octahedron, angles 76 to 99°]", "Al": "5 O at 1.77 to 2.03 Å [AlO₅ trigonal bipyramid]", "O1": "2 Al at 1.82 Å (125° apart), 1 In at 2.21 Å and 1 Ca at 2.42 Å", "O2": "2 In at 2.20 Å and 3 Ca (1 at 2.34 and 2 at 2.40 Å)", "O3": "1 Al at 2.03 Å, 2 In at 2.17 Å and 3 Ca (1 at 2.45 and 2 at 2.96 Å)", "O4": "1 Al at 1.95 Å, 1 In at 2.15 Å (Al–O–In 171°) and 4 Ca (2 at 2.51 and 2 at 2.58 Å)", "O5": "1 Al at 1.77 Å and 4 Ca (2 at 2.36 and 2 at 2.42 Å)"}, "shortest_distances_of_other_pairs_Å": {"In–Al": 3.06, "Ca–In": 3.07, "Ca–Al": 3.11, "Ca–Ca": 3.24, "In–In": 3.24, "Al–Al": 3.24}, "lowest_mixture_of_other_formulas": [{"formula": "Ca2Al2O5", "space_group": "Ima2", "share_of_atoms": 0.5, "formation_energy_eV_per_atom": -3.308, "structure_is_from": "the Materials Project"}, {"formula": "CaIn2O4", "space_group": "Pnma", "share_of_atoms": 0.389, "formation_energy_eV_per_atom": -2.264, "structure_is_by_analogy": true}, {"formula": "CaO", "space_group": "Fm-3m", "share_of_atoms": 0.111, "formation_energy_eV_per_atom": -3.219, "structure_is_from": "the Materials Project"}], "energy_above_that_mixture_meV_per_atom": 56}, "structure": {"cell": {"a": 3.238, "b": 12.924, "c": 10.395}, "sites": [["Ca", "4a", 0, 0.094, 0], ["Ca", "4a", 0, 0.1472, 0.372], ["In", "4a", 0, 0.2156, 0.6545], ["Al", "4a", 0, 0.4749, 0.2334], ["O", "4a", 0, 0.0447, 0.6563], ["O", "4a", 0, 0.2748, 0.0123], ["O", "4a", 0, 0.3232, 0.2845], ["O", "4a", 0, 0.3802, 0.6815], ["O", "4a", 0, 0.49, 0.8981]], "relaxed_in": "r²SCAN", "before_relaxation": {"source": "a calculated one from the Alexandria database", "space_group": "Cmc2_1", "cell": {"a": 3.283, "b": 12.979, "c": 10.669}, "sites": [["Ca", "4a", 0, 0.0891, 0], ["Ca", "4a", 0, 0.1494, 0.3594], ["In", "4a", 0, 0.2166, 0.6415], ["Al", "4a", 0, 0.4711, 0.2296], ["O", "4a", 0, 0.0451, 0.6523], ["O", "4a", 0, 0.2717, 0.0002], ["O", "4a", 0, 0.3207, 0.2696], ["O", "4a", 0, 0.3817, 0.6758], ["O", "4a", 0, 0.4917, 0.8912]]}}, "notes_on_the_results": {"notes": ["Through its 8 O, Ca1 shares faces with 2 Ca, edges with 4 Ca, 3 In and 4 Al, and corners with 4 Ca and 3 In. Through its 7 O, Ca2 shares faces with 2 Ca, edges with 4 Ca, 3 In and 2 Al, and corners with 4 Ca, 2 In and 1 Al. Through its 6 O, In shares edges with 6 Ca, 2 In and 2 Al, and corners with 5 Ca and 1 Al. Through its 5 O, Al shares edges with 6 Ca and 2 In, and corners with 1 Ca, 1 In and 2 Al (Al–O–Al 125°).", "The formation energy is relative to fcc Ca, tetragonal In, fcc Al and O₂ molecules.", "No moments survive from a start with parallel spins.", "The band gap is indirect, from a point near k = (0.38, 1, 0) to Γ. The least direct gap lies at Γ. Here k is in the reciprocal axes of the conventional cell."]}, "run_times": {"relaxation_and_ground_state": ["The learned potential PET-MAD, first guess at the structure, which DFT may not use (18 atoms): 14 s on 4 vCPUs (AMD EPYC).", "r²SCAN single point, 2 runs (18 atoms): 26 s (81 k-points, spin-polarised) and 27 s (180 k-points) on 4 vCPUs (AMD EPYC).", "r²SCAN relaxation (18 atoms, 81 k-points, 5 steps): 9 s on 16 vCPUs (AMD EPYC).", "r²SCAN single point with band energies (18 atoms, 81 k-points, bands at 70 k-points): 13 s on 16 vCPUs (AMD EPYC).", "r²SCAN single point with band energies (18 atoms, 81 k-points, bands at 21 k-points): 22 s on 4 vCPUs (AMD EPYC).", "Together these used 12 vCPU-minutes."]}}